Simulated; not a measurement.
{"formula": "BaCO3", "space_group": "C2/c", "property": "orbital make-up of the electronic states", "method": {"name": "r²SCAN, with Löwdin's projections of the states", "program": "our DFT code", "known_error": "In our tests on 61 crystals, our DFT code and VASP agreed within 0.05 eV on a centre and 1 point on a share nine times in ten, but another choice of orbitals often changes a share by 10 to 60% of itself, and typically moves a centre by 0.1 eV, or by 0.3 for an early metal's d and 0.7 for a metal's p."}, "notes": ["Our DFT code projects the states on free atoms' orbitals, made orthogonal by Löwdin's method, and our own script averages over energy, so counts and shares are approximate.", "A shell's centre is the mean energy of the middle 80% of its filled states, over all its element's atoms, and its marks are the means around their 10% and 90% points. Its count includes its share of the bonds, so a formally empty shell has one too.", "What a shell has below the lowest energy that is counted, as in the 2s bands of N, O and F, is left out, so its count can be short.", "Energies are from the valence-band top, and states are counted down to −12 eV, or −17 for Ba 5p. A shell may have gaps between its marks, so its centre is a mean and needn't be a level. Weight in a distant band can pull a mark far out, and the centre too.", "The shares of the highest filled and the lowest empty state are means over any states that are degenerate with them. Those within 0.3 eV can differ, since a flatter band nearby can outweigh that state.", "The rest of the states lies in shells that aren't named, such as most elements' outer s, or in no orbital, as between the atoms. At the lowest empty state it is so large that the named shells are a poor description. Most metals' empty p shells aren't projected on, so their neighbours' counts and shares take in part of that weight.", "The empty d shell of Ba is projected on for the shares, and not for the counts.", "The d shell of Ba is wide enough to take in part of the neighbours' states, so its weight in the filled states can be too high.", "These states are calculated without spin–orbit coupling, which would split Ba 5p.", "The remaining notes are on the crystal's structure and ground state.", "The gap in r²SCAN is typically 20 to 30% too narrow, by our tests."], "values": {"filled_shells": {"Ba 5p": {"electrons_per_atom": 6.0, "centre_eV": -10.71, "lower_mark_eV": -10.9, "upper_mark_eV": -9.1}, "C 2p": {"electrons_per_atom": 1.4, "centre_eV": -5.72, "lower_mark_eV": -6.2, "upper_mark_eV": -5.4}, "O 2p": {"electrons_per_atom": 4.9, "centre_eV": -2.94, "lower_mark_eV": -6.8, "upper_mark_eV": -0.6}}, "shares_within_0.3_eV_of_the_valence_band_top_percent": {"O 2p": 97, "Ba 5d": 2, "the rest": 1}, "shares_within_0.3_eV_of_the_conduction_band_bottom_percent": {"Ba 5d": 40, "C 2p": 15, "O 2p": 7, "the rest": 39}, "shares_of_the_highest_filled_state_percent": {"O 2p": 99, "Ba 5d": 1, "the rest": 1}, "shares_of_the_lowest_empty_state_percent": {"Ba 5d": 8, "C 2p": 4, "O 2p": 2, "the rest": 85}}, "structure": {"cell": {"a": 9.045, "b": 10.415, "c": 7.331, "beta": 112.7}, "sites": [["Ba", "4e", 0, 0.1019, 0.25], ["Ba", "4e", 0, 0.644, 0.25], ["C", "8f", 0.2474, 0.3788, 0.2074], ["O", "8f", 0.1159, 0.1246, 0.6453], ["O", "8f", 0.1697, 0.274, 0.1436], ["O", "8f", 0.1925, 0.4862, 0.1197]], "relaxed_in": "r²SCAN", "starting_structure": "a calculated one from the Alexandria database"}, "ground_state": {"method": "r²SCAN", "program": "our DFT code", "energy_above_hull_meV_per_atom": 28, "magnetic_order": "none"}, "notes_on_the_results": {"notes": ["The highest energy at which Ba 5p holds most of the states is −10.41 eV, and the next band begins 2.45 eV above that.", "The remaining notes are on the crystal's structure and ground state.", "The crystal lies 28 meV per atom above another structure of this formula, a measured one (COD 9013804) in space group Pnma."]}, "run_times": {"this_property": ["Our DFT code, r²SCAN single point with density of states, 2 runs (20 atoms, 4×4×4 k-mesh, 648-point k-mesh for the density of states): 45 s to 1.7 min each on 16 vCPUs (Intel Xeon).", "Of these, the runs added for the analysis of the shells (methods run: r²SCAN) used 12 vCPU-minutes.", "Of these, the runs added for the analysis of the band edges (methods run: r²SCAN) used 28 vCPU-minutes.", "A calculation may also rest on runs that weren't added for it."]}}